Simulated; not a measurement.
{"formula": "MgAl2Se4", "space_group": "R-3m", "property": "lattice thermal conductivity", "of": {"temperature_K": 300}, "method": {"name": "the phonons' Boltzmann equation with three-phonon, four-phonon and isotope scattering, and wave-like tunnelling between branches, on forces from r²SCAN+rVV10", "program": "The DFT code, phono3py 4.13 and FourPhonon 1.3, with our own scripts for the force constants", "known_error": "In our test of r²SCAN+rVV10 near 300 K on 14 crystals of layers or chains, and none of molecules, it was typically a factor of 1.4 from the measured value, and mostly too high."}, "notes": ["The crystal is taken as perfectly ordered, and any mixing of its elements on one kind of site, as in a solid solution, would usually lower the conductivity, and greatly if their masses differ widely.", "The conductivity is a mean over directions, for the perfect lattice as it is at 0 K, whether or not that survives to this temperature.", "The force constants were fitted to the forces in 114 randomly displaced supercells, with Born charges found by perturbation theory with r²SCAN.", "Across weak bonds the value is the least sure: in three layered crystals, other random supercells moved it by 11 to 24%, and the ratio of the best direction to the worst by up to 37%.", "The strongest bonds set the cubic forces' share, which says little of a loosely held atom.", "The carriers' medians are weighted by the heat that each mode carries, and that of the free path needn't be the product of the other two. These medians follow whichever modes still carry the heat, so more scattering can raise them.", "The carriers' speed along a direction is only its part that way, and the figures that name no direction are of the mean.", "Branches are counted from the lowest at each wavevector.", "The phonons' mesh has 1,521 wavevectors, and a listed mode's share of the heat is that of all its equivalent wavevectors together. The modes nearest Γ also stand for the longer waves that the mesh misses, so their shares, and those of the lowest frequencies, depend on the mesh.", "Tunnelling between branches is in the conductivity, and is left out of the shares of the heat and of the medians.", "The grains' walls are taken to scatter every phonon. The values by axis within one grain have the bulk crystal's tunnelling.", "An element's sites are numbered in the order in which the structure lists them.", "Wavevectors q are in the reciprocal axes of the conventional cell.", "The remaining notes are on the crystal's structure and ground state.", "The gap in r²SCAN+rVV10 is typically 20 to 30% too narrow, by our tests."], "caution": "The crystal's structure or ground state is in some doubt; see the notes after the results.", "values": {"conductivity_W_per_m_K": 11, "conductivity_by_axis_W_per_m_K": {"a": 16, "b": 16, "c": 2.1}, "isotopically_pure_conductivity_W_per_m_K": 12, "conductivity_in_100_nm_grains_W_per_m_K": 6.8, "conductivity_by_axis_within_one_100_nm_grain_W_per_m_K": {"a": 9.8, "b": 9.8, "c": 0.78}, "frequency_below_which_heat_is_carried_in_100_nm_grains_cm-1": {"50%": 81, "90%": 128}, "percent_of_heat_by_the_lowest_three_branches_in_100_nm_grains": 43, "lattice_thermal_diffusivity_mm2_per_s": 7.2, "isochoric_heat_capacity_MJ_per_m3_K": 1.57, "heat_carriers": {"median_free_path_nm": 42, "median_speed_km_per_s": 2.2, "median_lifetime_ps": 16, "percent_of_heat_capacity_that_carries_half_the_heat": 3.5}, "heat_carriers_along_the_best_direction": {"median_speed_km_per_s": 1.9, "median_lifetime_ps": 16, "percent_of_heat_capacity_that_carries_half_the_heat": 2.6}, "heat_carriers_along_the_worst_direction": {"median_speed_km_per_s": 1.7, "median_lifetime_ps": 100, "percent_of_heat_capacity_that_carries_half_the_heat": 0.08}, "frequency_below_which_heat_is_carried_cm-1": {"50%": 65, "90%": 118}, "percent_of_heat_by_frequency_cm-1": {"0 to 20": 6, "20 to 40": 29, "40 to 60": 11, "60 to 80": 15, "80 to 100": 16, "100 to 120": 14, "120 to 140": 4, "over 140": 4}, "percent_of_heat_by_branch": {"1": 17, "2": 19, "3": 21, "4": 8, "5": 8, "6": 10, "7 to 21": 18}, "modes_that_carry_the_most_heat": [{"branch": 3, "at": "q = (1/13, 0, 0)", "equivalent_wavevectors": 6, "frequency_cm-1": 37, "speed_km_per_s": 4.4, "lifetime_ps": 77, "percent_of_heat": 3.0}, {"branch": 3, "at": "q = (1/13, 0, 1/3)", "equivalent_wavevectors": 6, "frequency_cm-1": 37, "speed_km_per_s": 4.4, "lifetime_ps": 71, "percent_of_heat": 2.4}, {"branch": 3, "at": "q = (0, 1/13, 1/3)", "equivalent_wavevectors": 6, "frequency_cm-1": 38, "speed_km_per_s": 4.3, "lifetime_ps": 71, "percent_of_heat": 2.3}, {"branch": 2, "at": "q = (1/13, 0, 0)", "equivalent_wavevectors": 6, "frequency_cm-1": 21, "speed_km_per_s": 2.5, "lifetime_ps": 140, "percent_of_heat": 1.8}, {"branch": 1, "at": "q = (1/13, 0, 0)", "equivalent_wavevectors": 6, "frequency_cm-1": 14, "speed_km_per_s": 2.2, "lifetime_ps": 140, "percent_of_heat": 1.6}, {"branch": 3, "at": "q = (1/13, 0, 2/3)", "equivalent_wavevectors": 6, "frequency_cm-1": 38, "speed_km_per_s": 4.2, "lifetime_ps": 60, "percent_of_heat": 1.4}, {"branch": 2, "at": "q = (0, 1/13, 1/3)", "equivalent_wavevectors": 6, "frequency_cm-1": 21, "speed_km_per_s": 2.5, "lifetime_ps": 130, "percent_of_heat": 1.4}, {"branch": 2, "at": "q = (1/13, 0, 1/3)", "equivalent_wavevectors": 6, "frequency_cm-1": 22, "speed_km_per_s": 2.5, "lifetime_ps": 130, "percent_of_heat": 1.4}], "heat_capacity_weighted_anharmonic_linewidth_percent_of_frequency": 0.96, "cubic_forces_at_classical_thermal_displacements_percent_of_harmonic": 18, "four_phonon_percent_of_heat_carrying_phonons_scattering": 9, "tunnelling_percent_of_conductivity": 1}, "structure": {"cell": {"a": 3.875, "c": 38.693}, "sites": [["Mg", "3a", 0, 0, 0], ["Al", "6c", 0, 0, 0.2372], ["Se", "6c", 0, 0, 0.1234], ["Se", "6c", 0, 0, 0.2962]], "relaxed_in": "r²SCAN+rVV10", "starting_structure": "a calculated one from the Materials Project"}, "ground_state": {"method": "r²SCAN+rVV10", "program": "dft", "energy_above_hull_meV_per_atom": 23, "magnetic_order": "none"}, "notes_on_the_results": {"notes": ["The conductivity would be 11% higher without four-phonon scattering, and 8% lower in the relaxation-time approximation.", "Our own correction for the longest sound waves, which phono3py's mesh samples poorly, gives 8% of the conductivity.", "By the fitted force constants, the lowest optical mode at Γ is 42 cm⁻¹, moving the atoms mostly perpendicular to c, with 76% of its kinetic energy on Se (74% on Se1) and 24% on Al; and the lowest mode of the waves that double the cell, at q = (0, 0, 3/2), is 16 cm⁻¹, moving the atoms mostly perpendicular to c, with 81% of its kinetic energy on Se (48% on Se2 and 33% on Se1) and 11% on Al. Under 40 cm⁻¹ the fit can be off by tens of cm⁻¹, and can hide a weak instability.", "A separate calculation of its harmonic spectrum, by frozen waves, found no imaginary mode at its own wavevectors.", "The remaining notes are on the crystal's structure and ground state.", "The crystal lies 23 meV per atom above another structure of this formula, one built by analogy with a form of ZnAl₂Se₄, in space group I-4."]}, "run_times": {"this_property": ["Drawing of randomly displaced supercells: 1 s on 4 vCPUs (AMD EPYC).", "r²SCAN+rVV10 single point, 104 runs: from 8 s (21 atoms, 20 k-points) to 34 s (28 atoms, 18 k-points) on 16 vCPUs, summing to 24 min.", "r²SCAN+rVV10 single point, 14 runs (21 atoms, 18 k-points): 20 to 26 s each on 4 vCPUs (AMD EPYC), summing to 5.2 min.", "r²SCAN DFPT permittivity and Born charges with their ground state (7 atoms, 98 k-points, 392-point k-mesh for the density and further k-points of its own for the field's response): 73 s on 4 vCPUs (AMD EPYC).", "phono3py and FourPhonon, phonon Boltzmann transport with three-phonon scattering and randomly sampled four-phonon processes, after a fit of force constants to given forces (7 atoms, 1,521 three-phonon q-points): 3.6 min on 16 vCPUs (AMD EPYC).", "Together these used 7.8 vCPU-hours."]}}